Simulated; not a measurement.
{"formula": "GaO(OH)", "space_group": "Pmn2_1", "property": "infrared spectrum", "method": {"name": "r²SCAN, from the harmonic vibrations at Γ and the Born charges", "program": "dft", "known_error": "In our tests of r²SCAN on 200 measured infrared and Raman lines of 41 crystals, half of the frequencies were within 1.6% and nine in ten within 7%, soft ones worst, but no intensity was compared with a measurement."}, "notes": ["By symmetry, the optical modes are 4A2, seen in Raman spectra alone; and 7A1 + 3B1 + 7B2, seen in both Raman and infrared spectra.", "Only a few kinds of bond are examined in naming a mode's motion, so it may also stretch others.", "The lines are at their harmonic, transverse frequencies. Stability away from Γ wasn't calculated. Intensities are areas, averaged over directions and for a mole of the formula as it's written. A relative one has the largest as 100, and is null where symmetry forbids the line. Brackets give the direction of the field that is absorbed. Only the main shares of the kinetic energy are given.", "The remaining notes are on the crystal's structure and ground state.", "A real form can lie above another if it is made at high pressure or temperature. DFT can also misrank two forms, as r²SCAN puts rutile above anatase, and hcp Co above bcc.", "The gap in r²SCAN is typically 20 to 30% too narrow, by our tests."], "caution": "Some of these results are doubtful; see the notes after them.", "structure": {"cell": {"a": 2.958, "b": 4.346, "c": 4.905}, "sites": [["Ga", "2a", 0, 0.2216, 0], ["O", "2a", 0, 0.0068, 0.3473], ["O", "2a", 0, 0.4983, 0.642], ["H", "2a", 0, 0.3117, 0.5184]], "relaxed_in": "r²SCAN", "starting_structure": "a calculated one from the Materials Project"}, "values": {"infrared_active_lines": 17, "strongest_line_cm-1": 2801, "its_intensity_km_per_mol": 2125, "total_intensity_km_per_mol": 5019, "highest_polar_longitudinal_frequency_cm-1": 2968, "lines": [{"frequency_cm-1": 158, "symmetry": "A2", "relative_intensity": null, "raman_active": true, "kinetic_energy": "Ga 90%"}, {"frequency_cm-1": 215, "symmetry": "A1 (∥ c)", "relative_intensity": 0, "raman_active": true, "kinetic_energy": "Ga 84%"}, {"frequency_cm-1": 231, "symmetry": "B2 (∥ b)", "relative_intensity": 5, "raman_active": true, "kinetic_energy": "Ga 80%, O 19%"}, {"frequency_cm-1": 300, "symmetry": "A1 (∥ c)", "relative_intensity": 19, "raman_active": true, "kinetic_energy": "O 71%, Ga 27%", "motion": "stretches Ga–O"}, {"frequency_cm-1": 305, "symmetry": "B1 (∥ a)", "relative_intensity": 9, "raman_active": true, "kinetic_energy": "O 82%, Ga 16%", "motion": "shifts OH groups"}, {"frequency_cm-1": 326, "symmetry": "B2 (∥ b)", "relative_intensity": 17, "raman_active": true, "kinetic_energy": "O 56%, Ga 44%"}, {"frequency_cm-1": 330, "symmetry": "A2", "relative_intensity": null, "raman_active": true, "kinetic_energy": "O 97%", "motion": "shifts OH groups"}, {"frequency_cm-1": 341, "symmetry": "A1 (∥ c)", "relative_intensity": 0, "raman_active": true, "kinetic_energy": "O 97%"}, {"frequency_cm-1": 448, "symmetry": "B1 (∥ a)", "relative_intensity": 15, "raman_active": true, "kinetic_energy": "O 84%, Ga 16%", "motion": "stretches Ga–O"}, {"frequency_cm-1": 480, "symmetry": "B2 (∥ b)", "relative_intensity": 3, "raman_active": true, "kinetic_energy": "O 96%", "motion": "shifts OH groups"}, {"frequency_cm-1": 493, "symmetry": "A1 (∥ c)", "relative_intensity": 0, "raman_active": true, "kinetic_energy": "O 84%", "motion": "shifts OH groups"}, {"frequency_cm-1": 505, "symmetry": "A2", "relative_intensity": null, "raman_active": true, "kinetic_energy": "O 90%", "motion": "stretches Ga–O"}, {"frequency_cm-1": 548, "symmetry": "B2 (∥ b)", "relative_intensity": 0, "raman_active": true, "kinetic_energy": "O 90%"}, {"frequency_cm-1": 557, "symmetry": "A1 (∥ c)", "relative_intensity": 7, "raman_active": true, "kinetic_energy": "O 94%", "motion": "stretches Ga–O"}, {"frequency_cm-1": 700, "symmetry": "B2 (∥ b)", "relative_intensity": 3, "raman_active": true, "kinetic_energy": "O 99%", "motion": "stretches Ga–O"}, {"frequency_cm-1": 1114, "symmetry": "A2", "relative_intensity": null, "raman_active": true, "kinetic_energy": "H 96%", "motion": "turns OH groups"}, {"frequency_cm-1": 1145, "symmetry": "B1 (∥ a)", "relative_intensity": 7, "raman_active": true, "kinetic_energy": "H 96%", "motion": "turns OH groups"}, {"frequency_cm-1": 1285, "symmetry": "B2 (∥ b)", "relative_intensity": 8, "raman_active": true, "kinetic_energy": "H 96%", "motion": "turns OH groups"}, {"frequency_cm-1": 1332, "symmetry": "A1 (∥ c)", "relative_intensity": 4, "raman_active": true, "kinetic_energy": "H 97%", "motion": "turns OH groups"}, {"frequency_cm-1": 2777, "symmetry": "A1 (∥ c)", "relative_intensity": 38, "raman_active": true, "kinetic_energy": "H 93%", "motion": "stretches O–H"}, {"frequency_cm-1": 2801, "symmetry": "B2 (∥ b)", "relative_intensity": 100, "raman_active": true, "kinetic_energy": "H 93%", "motion": "stretches O–H"}]}, "ground_state": {"method": "r²SCAN", "program": "dft", "energy_above_hull_meV_per_atom": 14, "magnetic_order": "none"}, "notes_on_the_results": {"notes": ["The Born charges, as means over directions and each element's atoms, are 3.27 for Ga, −2.03 for O and 0.78 for H. A line's dipole needn't follow from the mean Born charges, since their principal values run from −2.38 to −1.65 for O and from 0.29 to 1.72 for H.", "A proton lies in a short hydrogen bond, which harmonic vibrations describe poorly.", "The remaining notes are on the crystal's structure and ground state.", "The crystal lies 14 meV per atom above another structure of this formula, a measured one (COD 2106422) in space group Pnma."]}, "run_times": {"this_property": ["r²SCAN DFPT Γ-point phonons, permittivity and Born charges with their ground state (8 atoms, 144 k-points, further k-points of its own for the field's response): 35 s on 4 vCPUs (Intel Xeon Platinum 8488C)."]}}